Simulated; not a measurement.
{"formula": "IrCuSn2", "space_group": "P-3m1", "property": "plasma frequency and Fermi velocity", "method": {"name": "r²SCAN", "program": "The DFT code and BoltzTraP2 26.3.1", "known_error": "In our tests on 28 metals, its plasma frequencies missed the measured ones by 13% in the median and were mostly too high, most of all in the magnets Fe and FeSn, at 1.7 and 2.6 times the measured."}, "notes": ["BoltzTraP2 interpolated the bands from 306 irreducible k-points. The sums over the Fermi surface are at 300 K, without spin–orbit coupling. The plasma frequency is Drude's, unscreened. All electrons are taken to have one mean free path λ, which isn't calculated. Correlations that make electrons heavier are left out."], "structure": {"cell": {"a": 4.113, "c": 5.24}, "sites": [["Ir", "1a", 0, 0, 0], ["Cu", "1b", 0, 0, 0.5], ["Sn", "2d", "1/3", "2/3", 0.2411]], "relaxed_in": "r²SCAN", "starting_structure": "a calculated one from the Open Quantum Materials Database"}, "values": {"plasma_frequency_eV": 6.6, "rms_fermi_velocity_1e5_m_per_s": 8.72, "resistivity_times_mean_free_path_1e-16_ohm_m2": 10.1, "lowest_plasma_frequency_eV": 4.78, "highest_plasma_frequency_eV": 7.34, "resistivity_times_mean_free_path_along_best_axis_1e-16_ohm_m2": 8.15, "resistivity_times_mean_free_path_along_worst_axis_1e-16_ohm_m2": 19.4}, "ground_state": {"method": "r²SCAN", "program": "dft", "energy_above_hull_meV_per_atom": 74, "magnetic_order": "none"}, "notes_on_the_results": {"notes": ["The plasma frequency is 7.34 eV in the ab plane and 4.78 along c, with a root mean square of 6.60. On their own k-mesh, these sums have 0.42 states per eV and atom at the Fermi level.", "The resistivity times λ is 8.15 × 10⁻¹⁶ Ω m² in the ab plane and 19.4 along c, with a harmonic mean of 10.1."]}, "run_times": {"this_property": ["r²SCAN single point with band energies, 3 runs (4 atoms, 800 k-points): from 11 s (bands at 101 k-points) to 14 s (bands at 320 k-points) on 4 vCPUs (AMD EPYC), summing to 38 s.", "BoltzTraP2, band interpolation and Boltzmann transport, 2 runs (4 atoms, 4 bands): 9 s (101 irreducible k-points) and 9 s (306 irreducible k-points) on 4 vCPUs (AMD EPYC).", "Together these used 3.7 vCPU-minutes."]}}